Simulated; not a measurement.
{"formula": "Y3NiRh2In3", "space_group": "P-62m", "property": "plasma frequency and Fermi velocity", "method": {"name": "r²SCAN", "program": "The DFT code and BoltzTraP2 26.3.1", "known_error": "In our tests on 28 metals, its plasma frequencies missed the measured ones by 13% in the median and were mostly too high, most of all in the magnets Fe and FeSn, at 1.7 and 2.6 times the measured."}, "notes": ["BoltzTraP2 interpolated the bands from 1600 irreducible k-points. The sums over the Fermi surface are at 300 K, without spin–orbit coupling. The plasma frequency is Drude's, unscreened. All electrons are taken to have one mean free path λ, which isn't calculated. Correlations that make electrons heavier are left out."], "values": {"plasma_frequency_eV": 3.57, "rms_fermi_velocity_1e5_m_per_s": 4.25, "resistivity_times_mean_free_path_1e-16_ohm_m2": 18.3, "lowest_plasma_frequency_eV": 2.66, "highest_plasma_frequency_eV": 4.9, "resistivity_times_mean_free_path_along_best_axis_1e-16_ohm_m2": 10.9, "resistivity_times_mean_free_path_along_worst_axis_1e-16_ohm_m2": 27.9}, "structure": {"cell": {"a": 7.49, "c": 3.82}, "sites": [["Y", "3f", 0.4109, 0, 0], ["Ni", "1a", 0, 0, 0], ["Rh", "2d", "1/3", "2/3", 0.5], ["In", "3g", 0.7521, 0, 0.5]], "relaxed_in": "r²SCAN", "starting_structure": "a calculated one from the Open Quantum Materials Database"}, "ground_state": {"method": "r²SCAN", "program": "dft", "energy_above_hull_meV_per_atom": 0, "magnetic_order": "none"}, "notes_on_the_results": {"notes": ["The plasma frequency is 2.66 eV in the ab plane and 4.90 along c, with a root mean square of 3.57. On their own k-mesh, these sums have 0.55 states per eV and atom at the Fermi level.", "The resistivity times λ is 27.9 × 10⁻¹⁶ Ω m² in the ab plane and 10.9 along c, with a harmonic mean of 18.3."]}, "run_times": {"this_property": ["r²SCAN single point with band energies, 2 runs (9 atoms, 270 k-points): 23 s (bands at 56 k-points) and 33 s (bands at 108 k-points) on 4 vCPUs (AMD EPYC).", "r²SCAN single point with band energies, 7 runs (9 atoms, 270 k-points): from 16 s (bands at 260 k-points) to 53 s (bands at 1,600 k-points) on 16 vCPUs (AMD EPYC), summing to 3.2 min.", "BoltzTraP2, band interpolation and Boltzmann transport, 5 runs (9 atoms, 7 bands): from 5 s (56 irreducible k-points) to 23 s (1,600 irreducible k-points) on 4 vCPUs, summing to 51 s.", "Together these used 59 vCPU-minutes."]}}